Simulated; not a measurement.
{"formula": "C13H15F3N2OS", "space_group": "P2_1", "property": "Bader charges", "method": {"name": "r²SCAN+rVV10, with Bader's analysis of the density", "program": "our DFT code", "known_error": "In our tests on over 100 crystals, our DFT code's and VASP's mean charges of an element differed by 0.01 e in the median, and by about 0.3 e at most, in perchlorates, where our DFT code's match a calculation with all the electrons."}, "notes": ["Sites are numbered by element in the order of the structure's list, and are given only where an element's atoms differ by 0.05 e or more.", "A Bader charge is not an oxidation state: in a salt it's usually smaller, and in an alloy it also counts how the atoms share the space.", "Our own script averages the atoms' charges, and gives any maximum of the density on a bond between two like atoms of a non-metal or metalloid to those atoms.", "The remaining notes are on the crystal's structure and ground state.", "In a crystal of molecules, the gap in r²SCAN+rVV10 was typically 35 to 45% narrower than by G₀W₀ in our tests."], "values": {"mean_charges_e": {"C": 0.23, "H": 0.07, "O": -1.34, "N": -1.23, "S": 1.67, "F": -0.68}, "charges_of_unlike_sites_e": {"C1": 0.97, "C2": 0.5, "C3": 1.93, "C4": -0.02, "C5": -0.03, "C6": -0.05, "C7": -0.05, "C8": -0.03, "C9": -0.03, "C10": -0.03, "C11": -0.03, "C12": -0.04, "C13": -0.04, "H1": 0.05, "H2": 0.49, "H3": 0.07, "H4": 0.03, "H5": 0.05, "H6": 0.02, "H7": 0.09, "H8": 0.0, "H9": 0.03, "H10": 0.09, "H11": 0.02, "H12": 0.07, "H13": 0.06, "H14": 0.01, "H15": 0.04}, "mean_basin_volumes_Å3": {"C": 9.3, "H": 6.4, "O": 18.5, "N": 17.0, "S": 15.4, "F": 15.2}}, "structure": {"cell": {"a": 9.133, "b": 7.669, "c": 10.153, "beta": 90.95}, "sites": [["C", "2a", 0.0081, 0, 0.2986], ["C", "2a", 0.1587, 0.9512, 0.2631], ["C", "2a", 0.1852, 0.768, 0.3262], ["C", "2a", 0.1914, 0.8934, 0.8247], ["C", "2a", 0.227, 0.215, 0.4041], ["C", "2a", 0.2695, 0.08, 0.3215], ["C", "2a", 0.2818, 0.0356, 0.891], ["C", "2a", 0.2966, 0.1938, 0.8011], ["C", "2a", 0.3316, 0.3296, 0.4552], ["C", "2a", 0.4169, 0.0589, 0.2916], ["C", "2a", 0.4315, 0.973, 0.9393], ["C", "2a", 0.4782, 0.3086, 0.425], ["C", "2a", 0.4791, 0.6721, 0.6562], ["H", "2a", 0.0758, 0.9296, 0.8193], ["H", "2a", 0.0999, 0.846, 0.0796], ["H", "2a", 0.1127, 0.2329, 0.4282], ["H", "2a", 0.2009, 0.7688, 0.8758], ["H", "2a", 0.1912, 0.2323, 0.7591], ["H", "2a", 0.2288, 0.8757, 0.7241], ["H", "2a", 0.2971, 0.4346, 0.5188], ["H", "2a", 0.3433, 0.306, 0.8534], ["H", "2a", 0.3691, 0.1604, 0.7203], ["H", "2a", 0.3649, 0.6526, 0.6789], ["H", "2a", 0.4215, 0.8586, 1.0022], ["H", "2a", 0.4503, 0.9542, 0.2275], ["H", "2a", 0.4409, 0.8985, 0.535], ["H", "2a", 0.4899, 0.0747, 0.9943], ["H", "2a", 0.4974, 0.9381, 0.8544], ["O", "2a", 0.0327, 0.1689, 0.9849], ["N", "2a", 0.1112, 0.5355, 0.6778], ["N", "2a", 0.1742, 0.9323, 0.1208], ["S", "2a", 0.1821, 0.1228, 0.0347], ["F", "2a", 0.0827, 0.6539, 0.2866], ["F", "2a", 0.1791, 0.7798, 0.4578], ["F", "2a", 0.3153, 0.703, 0.2948]], "relaxed_in": "r²SCAN+rVV10", "starting_structure": "a measured one from the Crystallography Open Database"}, "ground_state": {"method": "r²SCAN+rVV10", "program": "our DFT code", "energy_above_hull_meV_per_atom": 291, "magnetic_order": "none"}, "notes_on_the_results": {"notes": ["The basins leave out 7% of the cell, where the density is under 0.001 electrons per bohr³.", "The remaining notes are on the crystal's structure and ground state.", "Its volume ends 7% smaller than in the measured structure from which it began. The calculation leaves out thermal and zero-point expansion."]}, "run_times": {"this_property": ["Our DFT code, r²SCAN+rVV10 single point with Bader charges (70 atoms, 75 k-points): 67 s on 16 vCPUs (AMD EPYC)."]}}